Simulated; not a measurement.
{"formula": "SmVO4", "space_group": "I4_1/a", "property": "Seebeck coefficient against doping and temperature", "of": {"carriers": "electrons"}, "method": {"name": "Boltzmann equation at a constant relaxation time, on HSE06's bands without spin–orbit coupling, as our own script fitted them to its levels and r²SCAN's", "program": "Our DFT code and BoltzTraP2 26.3.1", "known_error": "In our only tests with gaps over 1 eV in r²SCAN, on three oxides and TiCoSb, whose gaps reach 2.2 eV, it fell short of all 14 measured coefficients, typically by a third. Those tests were with spin–orbit coupling."}, "notes": ["BoltzTraP2 interpolated the bands from 174 k-points that symmetry leaves distinct, and misses further points near the edges by about 1 meV.", "Each mass is that of one parabolic band with as many electrons and the same conductivity or Seebeck coefficient.", "The values without an axis are for grains of all orientations side by side.", "While one sign of carrier conducts, the coefficient depends on how the relaxation time changes with energy, and not on its length. The second set of values has scattering in proportion to the density of states, which in doped crystals missed measurements by more, nearly always falling short, and sometimes had the wrong sign.", "Doping only moves the Fermi level in the static crystal's bands, which is crude at 10²¹ per cm³. Phonon drag and polarons are left out, and whether the crystal can be so doped or so heated isn't calculated.", "The remaining notes are on the crystal's structure and ground state.", "A real form can lie above another if it is made at high pressure or temperature. DFT can also misrank two forms, as r²SCAN puts rutile above anatase, and hcp Co above bcc.", "Sm is calculated as trivalent, with its 4f electrons held in the core, so their moment and levels are left out. Its PAW file is pslibrary's, regenerated with an added f projector that was set by agreement with VASP.", "Sm's empty 4f level may really lie below the conduction band, and narrow the gap.", "The gap in r²SCAN is usually too narrow, unless a real 4f level lies inside it."], "caution": "Some of these results are doubtful; see the notes after them.", "structure": {"origin_choice": 2, "cell": {"a": 5.095, "c": 11.484}, "sites": [["Sm", "4a", 0, 0.25, 0.125], ["V", "4b", 0, 0.25, 0.625], ["O", "16f", 0.138, 0.0009, 0.2957]], "relaxed_in": "r²SCAN", "starting_structure": "a calculated one from the Materials Project"}, "values": {"net_doping_per_cm3": [1e+18, 1e+19, 1e+20, 1e+21], "seebeck_coefficient_microvolt_per_K": {"300 K": [-702, -505, -312, -152], "600 K": [-809, -611, -413, -222], "900 K": [-848, -650, -452, -255]}, "seebeck_coefficient_with_scattering_by_density_of_states_microvolt_per_K": {"300 K": [-601, -404, -213, -64], "600 K": [-727, -529, -333, -154], "900 K": [-793, -595, -398, -208]}, "seebeck_coefficient_by_axis_microvolt_per_K": {"a": {"300 K": [-711, -513, -320, -156], "600 K": [-814, -616, -418, -226], "900 K": [-851, -652, -454, -257]}, "c": {"300 K": [-656, -459, -267, -115], "600 K": [-768, -569, -372, -186], "900 K": [-822, -623, -425, -232]}}, "conductivity_over_relaxation_time_1e18_per_ohm_m_s": {"300 K": [0.011, 0.11, 1.1, 9.7], "600 K": [0.0082, 0.082, 0.81, 7.6], "900 K": [0.0064, 0.064, 0.64, 6.1]}, "conductivity_over_relaxation_time_by_axis_1e18_per_ohm_m_s": {"a": {"300 K": [0.015, 0.15, 1.4, 13], "600 K": [0.011, 0.11, 1.1, 10], "900 K": [0.0088, 0.088, 0.88, 8.4]}, "c": {"300 K": [0.0052, 0.052, 0.49, 3.2], "600 K": [0.0026, 0.026, 0.26, 2.1], "900 K": [0.0017, 0.017, 0.17, 1.6]}}, "fermi_level_above_the_conduction_band_bottom_eV": {"300 K": [-0.14, -0.08, -0.02, 0.06], "600 K": [-0.36, -0.24, -0.12, 0.01], "900 K": [-0.6, -0.42, -0.24, -0.05]}, "conductivity_mass_in_electron_masses": {"300 K": [2.5, 2.5, 2.5, 2.9], "600 K": [3.4, 3.4, 3.5, 3.7], "900 K": [4.4, 4.4, 4.4, 4.6]}, "seebeck_mass_in_electron_masses": {"300 K": [5.0, 5.1, 5.2, 6.2], "600 K": [5.8, 5.8, 5.8, 5.8], "900 K": [5.2, 5.2, 5.2, 5.1]}, "highest_power_factor_over_relaxation_time_1e10_W_per_m_K2_s": {"300 K": 22, "600 K": 38, "900 K": 40}, "doping_at_that_power_factor_per_cm3": {"300 K": 1e+21, "600 K": 1e+21, "900 K": 1e+21}, "seebeck_coefficient_at_that_power_factor_microvolt_per_K": {"300 K": -152, "600 K": -222, "900 K": -255}, "gap_of_these_bands_eV": 4.5}, "ground_state": {"method": "r²SCAN", "program": "our DFT code", "energy_above_hull_meV_per_atom": 21, "magnetic_order_without_4f_moments": "none"}, "notes_on_the_results": {"notes": ["The bands are r²SCAN's, corrected by a fit to HSE06's own levels at 56 k-points. Near the edges the fit misses a point that is left out of it by about 3 meV, on average.", "The bands have a gap of 4.50 eV, against a gap of 3.31 eV in r²SCAN. The 4f electrons of Sm are held in the core. That leaves out their moments, which would scatter the carriers, and their levels, which may lie in the gap and trap them.", "Within 0.3 eV of their bottom, the conduction bands have minima at the zone-boundary point k = (0, 0, 1) (one valley, shared by 2 bands) and at a point near k = (0.55, 0.39, 0.01) (4 valleys, 0.09 eV higher). Here k is in the reciprocal axes of the conventional cell. Valleys with a barrier of under 15 meV between them count as one.", "These bands leave out spin–orbit coupling, which our DFT code can't give with the PAW files that we made to hold 4f in the core. It would change the coefficient wherever it splits or moves a band's edge, and may well split the electrons', which several bands share. In VASP's r²SCAN, the bands have a gap of 3.30 eV with it, and a gap of 3.31 eV without.", "The highest power factor is sought among the dopings of 10¹⁷ to 10²¹ per cm³ that give the coefficient the carriers' own sign, and leave the Fermi level within 0.5 eV of the gap. At 300, 600 and 900 K it is still rising at one of those limits.", "The remaining notes are on the crystal's structure and ground state.", "The crystal lies 21 meV per atom above another structure of this formula, a measured one (COD 1527826) in space group I4_1/amd."]}, "run_times": {"this_property": ["Our DFT code, r²SCAN single point with band energies, 4 runs (12 atoms, 75 k-points): from 5 s (bands at 5 k-points) to 7 s (bands at 44 k-points) on 4 vCPUs (AMD EPYC), summing to 22 s.", "Our DFT code, r²SCAN single point with band energies (12 atoms, 75 k-points, bands at 146 k-points): 11 s on 16 vCPUs (Intel Xeon).", "Gaussian-process model of a hybrid's correction to the bands, 3 runs: 1 to 2 s each on 4 vCPUs (AMD EPYC), summing to 4 s.", "Our DFT code, HSE06 single point with band energies, 2 runs (12 atoms, 32 k-points, light settings): 2.7 min (bands at 28 k-points) and 2.7 min (bands at 20 k-points) on 16 vCPUs (Intel Xeon).", "BoltzTraP2, band interpolation and Boltzmann transport (12 atoms, 12 bands, 174 irreducible k-points): 6 s on 4 vCPUs (AMD EPYC).", "BoltzTraP2, band interpolation and search for valleys (12 atoms, 12 bands, 174 irreducible k-points): 3 s on 4 vCPUs (AMD EPYC).", "Together these used 91 vCPU-minutes."]}}